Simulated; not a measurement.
{"material": "amorphous SiO₂/largely crystalline HfO₂ with an oxide layer of Mo", "family": "dipole layers between amorphous silica and largely crystalline hafnia", "design": {"dopant": "Mo", "codopant": null, "share": 50}, "added_cations_1e14_per_cm2": {"Mo": 7.26}, "method": "Learned potentials made this structure. NEP89 quenched the two films, and PET-MAD relaxed them, and then, with every mass set to 25 u, melted the middle of the stack at 5000 K, held it at 3200 K for 4.5 ps, cooled it to 1400 K in 9 ps and then to 100 K, and relaxed it. r²SCAN at 500 eV (PAW, Γ point, dipole correction) then relaxed it for up to 12 steps, towards 0.12 eV/Å. Atoms tagged 0 stayed where the potentials put them, and those tagged 2 moved as one body. The undoped stacks' and crystalline oxides' values were calculated beforehand in the DFT code, with the same PAW files. A threshold shift is the vacuum step of a blank, which is the same stack with a layer of HfO₂, less this stack's.", "check_against_measurements": "This method missed its check: for six elements, differences between mean shifts were 0.32 V off, where 0.25 was allowed and predicting no change gives 0.44. That supports a large change's direction, and not its size. The other quantities are unchecked. No measured shift was compared for Mo.", "limits": "There is no silicon channel, gate metal or fixed charge, and the layer was put at the interface by hand. The potentials have no explicit long-range electrostatics. PET-MAD's energies favour large dipoles more than r²SCAN's do, so it probably exaggerates differences between layers. The slab's free faces can set its gap. The melt's height is fixed by an assumed volume for each oxide, which the added thickness mostly repeats.", "note": "This is one small glass. Its step scatters from glass to glass by 0.6 to 1.2 V, depending on the layer, so only the mean of many is a prediction. A state's shares are as the DFT code divides it among the atoms, and another division would give other shares.", "zero_of_the_shifts": "The blank only adds HfO₂ to HfO₂, which should shift nothing, yet its vacuum step lies 0.26 ± 0.05 V from that of the stack with no layer, for an unknown cause. So the zero of these shifts is unsure by about that much, and those from the blank were mostly more negative than the measured ones. This layer's mean shift is negative from the blank and positive from the stack with no layer, so the calculation doesn't show which way it moves a threshold.", "threshold_shift_of_all_cells_V": {"mean": -0.252, "standard_error": 0.083, "cells": 124, "mean_from_the_stack_with_no_layer": 0.008}, "r2SCAN": {"vacuum_step_hafnia_less_silica_eV": -1.863, "slab_gap_eV": 2.488, "highest_filled_state_shares": {"O": 0.95, "Si": 0.0, "Hf": 0.04, "Mo": 0.0}, "lowest_empty_state_shares": {"O": 0.35, "Si": 0.0, "Hf": 0.05, "Mo": 0.61}, "threshold_shift_V": 0.718, "largest_force_left_eV_per_angstrom": 0.082, "dopants": {"Mo": {"effective_coordination_number": 4.2, "oxygen_bond_angstrom": 1.802, "share_of_its_oxygens_on_Si": 0.12, "share_of_its_oxygens_on_Hf": 0.48}}, "Si_O_Si_bridges": 46, "oxygens_on_one_Si": 4, "O_O_bonds": 0}, "structure_from_the_learned_potentials": {"cell_angstrom": [10.5, 10.5, 31.0], "elements": "O O O O O O O O O Si O O Si Si O Si Si Si O O O O O O O Si O O O O O Si O O O O O O O O O O Si Si Si O Si O O O Si O O O Si Si O O Si Si Si O Si O Si Si O O Si O Si Si O Hf O O Hf Hf Hf O O Hf Hf O O O O Hf O O O O Hf Hf Hf Hf Hf O O O O Hf Hf O O O Hf O Hf O O O Hf Hf O O Hf O O Hf O Hf O O O Hf Hf O O O O O O Hf O O O O O O O O O O O O O O Mo Mo O O O O O O Mo O O O Mo Mo O O O O O O Mo Mo O O O O O Mo", "tags": "01101110110101000101001000100111001000011100110111111101000100000100111121112212122111121122111111222112222212221121222222121221111122122212111111111111111111111111111111111111", "positions_angstrom": [[2.528, 2.356, 7.88], [2.603, 8.514, 11.041], [9.76, 0.184, 10.953], [9.384, 2.866, 5.607], [2.625, 3.201, 12.238], [0.89, 5.154, 11.257], [0.032, 0.669, 13.496], [5.701, 1.542, 8.265], [4.119, 2.089, 10.318], [2.424, 8.772, 9.448], [9.777, 0.232, 5.876], [9.558, 8.848, 13.589], [1.121, 2.605, 8.654], [9.69, 1.302, 12.252], [4.651, 5.591, 5.337], [5.046, 5.304, 8.491], [5.757, 1.38, 6.652], [10.22, 9.553, 9.813], [10.267, 6.33, 7.692], [8.155, 1.708, 12.653], [6.161, 8.542, 7.994], [0.676, 4.146, 8.497], [4.437, 8.945, 12.77], [8.3, 8.687, 6.325], [2.06, 7.514, 8.478], [2.782, 2.344, 6.261], [3.055, 0.563, 12.135], [6.246, 7.569, 5.552], [6.214, 5.723, 7.459], [10.284, 7.932, 10.382], [1.266, 9.9, 9.378], [10.182, 6.322, 10.949], [2.756, 3.814, 5.573], [6.211, 10.37, 6.178], [6.736, 2.045, 10.559], [10.495, 1.789, 7.812], [9.468, 9.701, 8.331], [2.093, 6.323, 6.168], [4.251, 1.66, 6.039], [3.891, 9.203, 8.931], [1.335, 2.481, 10.214], [5.907, 8.631, 10.542], [6.706, 8.83, 6.498], [8.045, 3.649, 6.193], [2.959, 9.447, 12.333], [5.212, 2.152, 12.665], [3.29, 5.213, 6.156], [6.982, 7.917, 12.722], [10.369, 2.791, 12.123], [4.765, 6.659, 9.342], [3.738, 2.026, 11.895], [5.551, 4.046, 9.345], [6.477, 10.434, 12.27], [5.113, 8.631, 19.985], [1.117, 7.121, 7.206], [6.642, 1.515, 12.088], [1.428, 1.684, 5.612], [7.371, 4.934, 5.365], [9.78, 4.975, 8.458], [1.178, 3.512, 11.489], [6.162, 5.963, 5.854], [6.855, 2.518, 6.217], [9.676, 9.382, 6.76], [8.59, 4.231, 7.633], [10.389, 1.69, 6.18], [5.171, 8.23, 9.19], [3.717, 4.89, 7.686], [0.492, 8.458, 6.515], [5.908, 8.967, 12.098], [9.259, 5.492, 9.893], [5.51, 2.443, 9.581], [0.359, 9.671, 14.013], [3.48, 9.093, 25.663], [3.612, 4.329, 20.204], [2.245, 5.723, 19.832], [0.86, 7.054, 17.303], [1.731, 2.692, 25.233], [1.731, 7.941, 25.23], [6.917, 6.312, 18.396], [6.982, 6.652, 25.599], [4.372, 0.644, 19.722], [3.48, 5.277, 24.132], [5.231, 7.94, 25.231], [8.126, 2.524, 19.666], [6.962, 5.501, 22.072], [10.176, 4.433, 15.54], [7.572, 8.11, 18.73], [10.484, 0.028, 24.132], [5.476, 5.726, 19.967], [0.102, 9.386, 18.374], [10.478, 3.843, 25.656], [5.23, 9.408, 23.843], [1.549, 1.81, 21.542], [5.103, 1.619, 21.516], [5.277, 7.045, 21.545], [6.986, 9.475, 20.009], [6.968, 4.122, 20.511], [0.693, 9.606, 15.666], [10.482, 6.653, 25.599], [3.482, 1.403, 25.605], [1.731, 4.156, 23.841], [4.576, 0.369, 17.706], [3.278, 9.502, 20.419], [8.733, 9.411, 23.839], [1.733, 1.43, 23.651], [8.734, 6.682, 23.645], [8.731, 2.69, 25.226], [10.482, 9.095, 25.657], [8.735, 1.59, 21.521], [6.978, 3.841, 25.652], [5.228, 1.428, 23.645], [6.982, 1.401, 25.596], [8.709, 6.68, 21.54], [1.852, 6.682, 21.47], [5.231, 6.679, 23.647], [10.337, 2.769, 21.448], [5.229, 2.691, 25.226], [8.73, 4.16, 23.838], [8.736, 1.432, 23.643], [10.48, 5.276, 24.131], [1.733, 6.678, 23.648], [6.981, 0.025, 24.13], [7.074, 8.016, 21.532], [3.481, 3.844, 25.658], [1.55, 0.371, 20.081], [6.98, 5.277, 24.131], [3.481, 0.026, 24.136], [0.026, 5.823, 21.972], [9.637, 8.281, 20.831], [1.962, 3.734, 16.635], [3.617, 5.483, 21.968], [3.508, 7.995, 21.806], [1.734, 9.405, 23.839], [8.732, 7.943, 25.227], [6.777, 0.252, 21.73], [3.481, 6.652, 25.603], [10.481, 1.402, 25.603], [5.228, 4.158, 23.836], [5.304, 3.067, 20.098], [6.981, 9.093, 25.656], [8.868, 0.096, 20.036], [1.981, 3.031, 19.596], [2.875, 9.406, 18.089], [5.488, 2.167, 17.081], [8.288, 2.208, 16.75], [6.85, 4.111, 18.23], [3.49, 0.241, 22.028], [9.396, 6.466, 12.342], [3.858, 3.284, 16.665], [9.965, 5.816, 16.467], [7.37, 8.179, 15.298], [7.742, 5.788, 14.254], [5.026, 9.616, 16.198], [3.174, 1.519, 16.886], [4.953, 7.128, 14.465], [3.346, 2.827, 21.671], [0.021, 9.684, 20.058], [2.836, 7.989, 15.826], [1.777, 9.162, 13.393], [10.345, 4.67, 18.228], [7.204, 2.317, 18.004], [5.658, 7.951, 15.735], [5.438, 6.855, 17.154], [9.852, 7.018, 15.156], [4.367, 3.941, 15.207], [6.636, 0.478, 18.478], [1.509, 8.422, 20.455], [8.262, 5.634, 19.889], [8.398, 7.241, 13.711], [0.959, 3.303, 18.094], [10.47, 0.258, 22.018], [8.272, 5.907, 16.965], [7.048, 2.755, 21.963], [4.083, 4.335, 18.067], [0.128, 1.863, 17.851], [1.686, 8.607, 16.869]]}, "structure_after_r2SCAN": {"cell_angstrom": [10.5, 10.5, 31.0], "elements": "O O O O O O O O O Si O O Si Si O Si Si Si O O O O O O O Si O O O O O Si O O O O O O O O O O Si Si Si O Si O O O Si O O O Si Si O O Si Si Si O Si O Si Si O O Si O Si Si O Hf O O Hf Hf Hf O O Hf Hf O O O O Hf O O O O Hf Hf Hf Hf Hf O O O O Hf Hf O O O Hf O Hf O O O Hf Hf O O Hf O O Hf O Hf O O O Hf Hf O O O O O O Hf O O O O O O O O O O O O O O Mo Mo O O O O O O Mo O O O Mo Mo O O O O O O Mo Mo O O O O O Mo", "tags": "01101110110101000101001000100111001000011100110111111101000100000100111121112212122111121122111111222112222212221121222222121221111122122212111111111111111111111111111111111111", "positions_angstrom": [[2.528, 2.356, 7.88], [2.578, 8.443, 11.084], [9.73, 0.057, 11.013], [9.384, 2.866, 5.607], [2.617, 3.106, 12.251], [0.815, 5.023, 11.324], [-0.159, 0.369, 13.622], [5.701, 1.542, 8.265], [4.105, 2.014, 10.343], [2.419, 8.735, 9.49], [9.777, 0.232, 5.876], [9.49, 8.46, 13.753], [1.121, 2.605, 8.654], [9.66, 1.127, 12.342], [4.651, 5.591, 5.337], [5.046, 5.304, 8.491], [5.757, 1.38, 6.652], [10.201, 9.477, 9.829], [10.267, 6.33, 7.692], [8.137, 1.628, 12.672], [6.161, 8.542, 7.994], [0.676, 4.146, 8.497], [4.397, 8.87, 12.85], [8.3, 8.687, 6.325], [2.06, 7.514, 8.478], [2.782, 2.344, 6.261], [3.006, 0.466, 12.169], [6.246, 7.569, 5.552], [6.214, 5.723, 7.459], [10.271, 7.848, 10.404], [1.248, 9.847, 9.429], [10.149, 6.232, 10.974], [2.756, 3.814, 5.573], [6.211, 10.37, 6.178], [6.698, 1.97, 10.587], [10.495, 1.789, 7.812], [9.468, 9.701, 8.331], [2.093, 6.323, 6.168], [4.251, 1.66, 6.039], [3.884, 9.192, 8.989], [1.271, 2.432, 10.216], [5.882, 8.603, 10.585], [6.706, 8.83, 6.498], [8.045, 3.649, 6.193], [2.908, 9.353, 12.4], [5.186, 2.031, 12.694], [3.29, 5.213, 6.156], [6.883, 7.793, 12.79], [10.447, 2.562, 12.26], [4.772, 6.655, 9.344], [3.718, 1.923, 11.921], [5.512, 4.021, 9.355], [6.481, 10.338, 12.337], [4.592, 7.841, 20.255], [1.117, 7.121, 7.206], [6.623, 1.42, 12.112], [1.428, 1.684, 5.612], [7.371, 4.934, 5.365], [9.78, 4.975, 8.458], [1.151, 3.387, 11.544], [6.162, 5.963, 5.854], [6.855, 2.518, 6.217], [9.676, 9.382, 6.76], [8.59, 4.231, 7.633], [10.389, 1.69, 6.18], [5.179, 8.226, 9.204], [3.717, 4.89, 7.686], [0.492, 8.458, 6.515], [5.863, 8.888, 12.156], [9.232, 5.443, 9.891], [5.487, 2.413, 9.599], [0.25, 9.372, 14.105], [2.891, 8.214, 25.785], [3.047, 3.463, 20.316], [1.699, 4.889, 19.936], [0.406, 6.388, 17.386], [1.142, 1.813, 25.354], [1.142, 7.062, 25.352], [6.301, 5.392, 18.386], [6.393, 5.773, 25.721], [3.783, -0.21, 19.886], [2.891, 4.398, 24.254], [4.642, 7.062, 25.353], [7.582, 1.726, 19.817], [6.381, 4.635, 22.178], [9.856, 3.884, 15.583], [6.749, 7.242, 18.715], [9.895, -0.851, 24.254], [4.865, 4.88, 20.038], [-0.378, 8.653, 18.435], [9.889, 2.964, 25.778], [4.64, 8.529, 23.965], [1.002, 0.948, 21.69], [4.55, 0.742, 21.631], [4.673, 6.187, 21.652], [6.643, 8.494, 20.235], [6.383, 3.283, 20.618], [0.516, 9.134, 15.767], [9.892, 5.774, 25.721], [2.893, 0.524, 25.727], [1.142, 3.278, 23.963], [4.145, -0.575, 17.919], [2.698, 8.634, 20.56], [8.144, 8.533, 23.961], [1.144, 0.551, 23.773], [8.145, 5.804, 23.767], [8.142, 1.811, 25.347], [9.893, 8.216, 25.778], [8.159, 0.765, 21.658], [6.389, 2.962, 25.774], [4.638, 0.55, 23.767], [6.393, 0.523, 25.718], [8.108, 5.834, 21.629], [1.267, 5.8, 21.59], [4.642, 5.801, 23.769], [9.788, 1.913, 21.662], [4.64, 1.812, 25.348], [8.141, 3.281, 23.96], [8.147, 0.553, 23.765], [9.891, 4.398, 24.252], [1.144, 5.8, 23.769], [6.392, -0.854, 24.252], [6.471, 7.13, 21.776], [2.892, 2.965, 25.78], [1.003, -0.463, 20.19], [6.391, 4.398, 24.252], [2.892, -0.853, 24.258], [-0.578, 5.024, 22.062], [8.713, 7.519, 20.686], [1.28, 2.556, 16.798], [3.032, 4.604, 22.09], [2.874, 7.111, 21.91], [1.145, 8.526, 23.961], [8.143, 7.064, 25.349], [6.269, -0.61, 21.869], [2.892, 5.773, 25.724], [9.892, 0.523, 25.724], [4.639, 3.279, 23.958], [4.737, 2.207, 20.217], [6.392, 8.214, 25.778], [8.35, -0.652, 20.089], [1.357, 2.22, 19.801], [2.43, 8.502, 18.274], [4.917, 1.27, 17.294], [7.673, 1.27, 16.863], [6.285, 3.231, 18.325], [2.886, -0.63, 22.161], [9.31, 6.338, 12.333], [3.205, 2.218, 16.81], [9.499, 5.208, 16.541], [7.018, 7.518, 15.371], [7.528, 5.376, 13.898], [4.648, 8.708, 16.42], [2.683, 0.431, 16.98], [4.607, 6.672, 14.272], [2.801, 1.952, 21.802], [-0.54, 8.898, 20.124], [2.407, 7.233, 15.878], [1.719, 9.038, 13.463], [9.891, 4.055, 18.29], [6.647, 1.421, 18.165], [5.311, 7.165, 15.703], [5.036, 5.808, 16.883], [9.408, 6.487, 15.289], [3.655, 2.824, 15.313], [6.135, -0.372, 18.731], [0.767, 7.577, 20.68], [7.643, 4.815, 19.966], [8.215, 6.905, 13.724], [0.314, 2.546, 18.323], [9.882, -0.634, 22.112], [7.795, 5.122, 17.006], [6.462, 1.911, 22.09], [3.403, 3.367, 18.158], [-0.679, 1.197, 18.283], [1.289, 7.905, 16.921]]}, "run_times": ["melt and quench of 2 cells with the learned potential PET-MAD, 64 runs (176 atoms): 2,245 to 7,920 s each on 4 vCPUs (AMD EPYC, Intel Xeon).", "r²SCAN relaxation, 128 runs (176 atoms): 134 to 1,519 s each on 16 vCPUs (AMD EPYC, Intel Xeon).", "HSE06 single point, 4 runs (176 atoms): 613 to 1,022 s each on 16 vCPUs (AMD EPYC, Intel Xeon)."]}